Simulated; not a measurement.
{"formula": "Ti6CoAs2", "space_group": "P-62m", "property": "electric field gradients and quadrupole couplings", "method": {"name": "r²SCAN", "program": "dft", "known_error": "In our tests on 74 crystals, none a known magnet or with a U, 83 quadrupole couplings lay typically 10% from the measured ones, but small ones can be far off, and in four salts with nearly degenerate d orbitals Fe's Mössbauer splittings were mostly 1.6 to 3 times too large."}, "notes": ["The gradients are for atoms at rest. Vzz is the tensor's principal value of largest size. A coupling is the size of eQVzz/h, for the isotope's tabulated quadrupole moment Q (Stone, IAEA, INDC(NDS)-0833, 2021). A site's number counts its element's sites in the structure's order.", "The gradients are those of the magnetic state, whose order, uneven filling of the orbitals or slight distortion can give a site a gradient or an asymmetry that the structure's symmetry forbids. Where it makes a site's atoms differ, the largest is given. An NQR line leaves out the hyperfine field of that order, which would split it.", "The remaining notes are on the crystal's structure and ground state.", "r²SCAN puts the magnetic metals Cr, Fe and Co too low in energy beside many of their compounds, so one that has been made can seem unstable, most of all where that element is among its competing phases."], "caution": "Some of these results are doubtful; see the notes after them.", "values": {"sites": {"Ti1": {"Vzz_1e21_V_per_m2": -3.32, "asymmetry": 0.7, "isotope": "49Ti", "quadrupole_coupling_size_MHz": 19.8, "highest_NQR_line_MHz": 4.02}, "Ti2": {"Vzz_1e21_V_per_m2": -2.15, "asymmetry": 0.81, "isotope": "49Ti", "quadrupole_coupling_size_MHz": 12.9, "highest_NQR_line_MHz": 2.56}, "Co": {"Vzz_1e21_V_per_m2": 9.29, "asymmetry": 0.0, "isotope": "59Co", "quadrupole_coupling_size_MHz": 94.3, "highest_NQR_line_MHz": 20.2}, "As": {"Vzz_1e21_V_per_m2": 0.95, "asymmetry": 0.1, "Vzz_axis": "along c", "isotope": "75As", "quadrupole_coupling_size_MHz": 7.14, "highest_NQR_line_MHz": 3.58}}}, "structure": {"cell": {"a": 6.958, "c": 3.322}, "sites": [["Ti", "3f", 0.4089, 0, 0], ["Ti", "3g", 0.752, 0, 0.5], ["Co", "1a", 0, 0, 0], ["As", "2d", "1/3", "2/3", 0.5]], "relaxed_in": "r²SCAN", "starting_structure": "a calculated one, made by putting other elements into a structure from the Materials Project or the Crystallography Open Database and relaxing it with the learned potential PET-OMat"}, "ground_state": {"method": "r²SCAN", "program": "dft", "energy_above_hull_meV_per_atom": 13, "magnetic_order": "antiferromagnetic"}, "notes_on_the_results": {"notes": ["By Löwdin's projections, As's p orbital along the axis of Vzz holds 1.30 electrons, and the two across it 1.35 each on average. These counts move charge from anions to cations, so they compare only between sites with like neighbours, and to about 0.03 electron. In our tests an imbalance of under 0.2 electron followed the gradient poorly.", "At Ti1, Ti2 and Co, a coarser mesh of k-points may change the gradient by up to a quarter, or by 0.04 × 10²¹ V/m² where it is small.", "Where the asymmetry is near 1, Vzz's sign and axis say little.", "The remaining notes are on the crystal's structure and ground state.", "DFT often gives a metal weak moments that the real one lacks, so this one's may not be real."]}, "run_times": {"this_property": ["r²SCAN single point with electric field gradients, 2 runs (18 atoms, spin-polarised): 85 s (300 k-points) and 3.0 min (720 k-points) on 16 vCPUs (AMD EPYC).", "r²SCAN single point (18 atoms, 512 k-points, spin-polarised): 2.7 min on 16 vCPUs (AMD EPYC).", "Together these used 1.9 vCPU-hours."]}}